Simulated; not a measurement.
{"material": "amorphous Zr₆₃La₃₇ oxide", "family": "amorphous high-κ oxides", "design": {"base": "La", "second": "Zr", "second_percent": 63, "third": null, "third_percent": 0, "fourth": null, "fourth_percent": 0, "nitrogen": 0}, "nominal_atomic_percent": {"La": 13.14, "O": 64.48, "Zr": 22.38}, "method": "One cell of this glass, which learned potentials quenched from the melt and DFT then relaxed. One cell's values scatter about the glass's. Springs kept the hot anions from pairing. So fast a quench leaves more disorder than a real glass has, and the composition may really crystallise or unmix. VASP then calculated the cells in r²SCAN+rVV10 at one k-point, without spin. A cell counts as relaxed if no force is over 0.15 eV/Å. A learned potential proposes how the ions follow a strain or a field, and directions in which it slides are pinned. That can leave one cell's modulus a fifth too high. The moduli are Voigt's averages, an upper bound. Neighbours are counted within 1.32 times the cation's usual distance to its three nearest anions, and their means are over the cations. The mean bond length averages each kind of bond's median. The formation energy is from the elements' crystals and molecules, whose runs had their own cutoff and k-meshes, with no correction. The electrons' responses are plain r²SCAN's. The spectrum is of independent electrons on a finer mesh, with the empty bands raised by HSE06's shift. Tauc's line is fitted where α is 30,000 to 200,000 per cm, and no gap is given where it ends well below the cells' lowest transitions. The index is at 633 nm, from ε∞ in a finite field, with that spectrum's dispersion.", "check_against_measurements": {"summary": "Against measurements on dense films and bulk glasses of oxides and oxynitrides, this method's mean error, and its root-mean-square error in a change, were: density 1% low and 5% (45 cases); Young's modulus 18% low and 21% (29 cases); index 1% high and 3% (34 cases); dielectric constant κ 3% low and 37% (76 cases); Tauc gap 13% low and 23% (31 cases, and 1 with no value). Over amorphous materials of all sorts, they were 1% high and 2% for 50 bond lengths, and 1% high and 13% for 53 coordination numbers. No formation energy or thermal conductivity was compared.", "properties": {"density": {"bar": "met", "least_change_taken_as_resolved": "12%"}, "Young's modulus": {"bar": "missed, with an error in a change of 21% (23% among films), against a bar of 11% and 64% for predicting no change", "least_change_taken_as_resolved": "26%"}, "refractive index": {"bar": "missed, with an error in a change of 4.1% among films, against a bar of 3.5% and 19% for predicting no change", "least_change_taken_as_resolved": "7%"}, "dielectric constant κ": {"bar": "missed, with an error in a change of 37% (45% among films), against a bar of 15% and 90% for predicting no change", "least_change_taken_as_resolved": "57%"}, "Tauc gap": {"bar": "missed, with an error in a change of 23%, against a bar of 9% and 39% for predicting no change", "least_change_taken_as_resolved": "26%"}, "mean bond length": {"bar": "missed, with an error in a change of 2.7% among films, against a bar of 2% and 22% for predicting no change", "least_change_taken_as_resolved": "4%"}, "mean coordination number": {"bar": "missed, with an error in a change of 13% (15% among films), against a bar of 10% and 69% for predicting no change", "least_change_taken_as_resolved": "17%"}}}, "known_limit": "In the comparison with measurements, five of nine films with much La or Zr had a calculated κ of 1.6 to 1.8 times the measured one, though two of LaLuO₃ had a third too little. So a rise in κ that comes from adding either may not be real.", "atoms_in_the_cell": {"La": 12, "O": 62, "Zr": 22}, "density_g_per_cm3": 5.786, "youngs_modulus_gpa": 116.835, "mean_coordination": 6.676, "mean_bond_length_angstrom": 2.276, "formation_energy_ev_per_atom": -3.718, "static_dielectric_constant": 21.97, "refractive_index": 2.129, "tauc_gap_ev": 5.202, "bulk_modulus_gpa": 107.431, "shear_modulus_gpa": 44.298, "electronic_dielectric_constant": 4.387, "hse06_gap_between_levels_at_gamma_ev": 5.108, "failures": [], "structure_from_the_learned_potential": {"cubic_cell_side_angstrom": 11.038, "positions_angstrom": {"La": [[10.833, 2.318, 4.284], [8.09, 9.13, 0.446], [2.608, 5.67, 9.741], [0.404, 5.946, 4.642], [8.67, 2.95, 7.202], [0.435, 11.027, 1.452], [7.268, 6.237, 6.127], [4.768, 3.328, 6.785], [10.446, 6.987, 8.384], [7.617, 4.906, 9.926], [3.049, 1.453, 3.924], [3.137, 1.36, 9.512]], "O": [[1.221, 5.491, 7.789], [1.376, 2.077, 2.411], [4.979, 1.798, 10.934], [2.518, 3.278, 10.973], [9.229, 5.037, 8.477], [5.521, 0.004, 3.715], [4.917, 6.05, 5.573], [9.599, 7.533, 10.537], [7.558, 6.902, 1.867], [10.61, 2.546, 0.414], [3.776, 1.226, 6.04], [4.066, 7.342, 11.028], [2.907, 3.328, 8.254], [10.423, 4.035, 6.027], [4.694, 2.282, 2.414], [3.776, 9.761, 10.119], [0.131, 8.321, 4.582], [1.832, 3.207, 5.42], [6.547, 2.138, 5.266], [6.678, 4.277, 7.667], [9.655, 0.141, 10.782], [1.692, 8.433, 6.834], [9.312, 9.861, 5.322], [2.601, 6.644, 4.811], [10.012, 9.117, 1.803], [5.769, 7.791, 7.319], [10.335, 6.723, 2.444], [9.583, 1.04, 2.591], [4.412, 9.145, 5.13], [5.122, 4.92, 10.791], [5.469, 4.876, 2.318], [10.918, 2.235, 8.21], [0.809, 5.597, 0.298], [7.669, 4.518, 4.132], [6.827, 9.809, 9.027], [6.596, 7.286, 10.343], [1.62, 8.763, 1.446], [7.187, 7.959, 4.559], [6.919, 10.528, 5.946], [2.79, 4.638, 2.255], [5.62, 9.362, 1.432], [1.369, 10.94, 7.661], [10.631, 4.252, 2.89], [1.215, 7.879, 9.819], [1.264, 10.918, 10.169], [4.594, 7.384, 2.721], [7.156, 0.365, 0.38], [8.271, 4.007, 1.204], [5.353, 1.186, 8.138], [9.103, 1.471, 5.424], [3.474, 10.975, 1.717], [8.496, 7.756, 7.405], [1.043, 0.15, 4.606], [4.435, 3.72, 4.504], [9.205, 6.488, 4.601], [10.261, 9.686, 7.866], [7.893, 2.526, 9.94], [7.757, 9.841, 3.021], [8.511, 0.603, 8.184], [3.994, 9.683, 7.687], [7.178, 1.733, 2.56], [3.526, 7.316, 8.405]], "Zr": [[5.653, 6.561, 1.06], [7.816, 0.5, 4.271], [5.842, 8.954, 3.589], [10.639, 0.392, 8.976], [5.258, 8.33, 9.15], [0.886, 3.746, 1.3], [1.08, 3.592, 7.208], [0.411, 9.847, 5.903], [3.778, 7.631, 6.352], [8.732, 1.929, 0.9], [3.929, 5.581, 3.758], [8.251, 9.688, 7.246], [6.854, 0.876, 9.437], [0.118, 7.514, 0.762], [5.518, 0.533, 1.639], [9.263, 8.4, 3.752], [3.506, 9.071, 0.978], [2.142, 9.311, 8.687], [4.969, 10.815, 6.398], [8.766, 5.358, 2.65], [6.242, 3.227, 3.629], [4.226, 3.586, 0.961]]}}, "structure_relaxed_by_dft": {"cubic_cell_side_angstrom": 11.022, "positions_angstrom": {"La": [[10.82, 2.321, 4.286], [8.077, 9.099, 0.438], [2.617, 5.648, 9.717], [0.42, 5.93, 4.652], [8.651, 2.947, 7.197], [0.45, 11.013, 1.485], [7.258, 6.219, 6.144], [4.754, 3.357, 6.764], [10.428, 7.0, 8.37], [7.607, 4.918, 9.927], [3.058, 1.479, 3.911], [3.124, 1.369, 9.486]], "O": [[1.21, 5.516, 7.742], [1.369, 2.068, 2.418], [5.003, 1.779, 10.891], [2.52, 3.263, 10.961], [9.2, 5.06, 8.448], [5.472, 11.022, 3.703], [4.851, 5.951, 5.652], [9.587, 7.486, 10.532], [7.548, 6.893, 1.872], [10.599, 2.546, 0.43], [3.732, 1.231, 6.04], [4.029, 7.323, 0.024], [2.899, 3.37, 8.247], [10.397, 4.036, 6.024], [4.717, 2.269, 2.398], [3.783, 9.752, 10.07], [0.13, 8.308, 4.565], [1.84, 3.281, 5.385], [6.553, 2.104, 5.259], [6.668, 4.268, 7.68], [9.664, 0.146, 10.781], [1.665, 8.409, 6.82], [9.307, 9.859, 5.301], [2.602, 6.656, 4.766], [9.987, 9.091, 1.802], [5.749, 7.803, 7.283], [10.323, 6.713, 2.453], [9.565, 1.025, 2.627], [4.393, 9.119, 5.117], [5.11, 4.915, 10.764], [5.474, 4.85, 2.31], [10.928, 2.243, 8.206], [0.853, 5.595, 0.325], [7.643, 4.517, 4.16], [6.819, 9.81, 9.005], [6.572, 7.286, 10.327], [1.612, 8.766, 1.478], [7.178, 7.938, 4.571], [6.903, 10.494, 5.905], [2.804, 4.584, 2.28], [5.58, 9.329, 1.438], [1.359, 10.93, 7.62], [10.633, 4.254, 2.897], [1.208, 7.885, 9.819], [1.291, 10.911, 10.135], [4.619, 7.335, 2.765], [7.155, 0.344, 0.378], [8.248, 3.987, 1.237], [5.335, 1.185, 8.103], [9.119, 1.446, 5.445], [3.446, 11.002, 1.648], [8.487, 7.764, 7.37], [1.045, 0.152, 4.55], [4.447, 3.666, 4.477], [9.195, 6.462, 4.594], [10.248, 9.679, 7.859], [7.882, 2.528, 9.941], [7.728, 9.816, 3.005], [8.499, 0.617, 8.186], [3.965, 9.669, 7.639], [7.175, 1.705, 2.547], [3.514, 7.317, 8.402]], "Zr": [[5.635, 6.556, 1.068], [7.844, 0.488, 4.256], [5.827, 8.927, 3.603], [10.623, 0.399, 8.963], [5.248, 8.334, 9.115], [0.904, 3.742, 1.308], [1.078, 3.608, 7.189], [0.409, 9.848, 5.865], [3.736, 7.614, 6.335], [8.724, 1.924, 0.903], [3.938, 5.541, 3.769], [8.24, 9.702, 7.229], [6.81, 0.89, 9.442], [0.134, 7.503, 0.767], [5.516, 0.508, 1.641], [9.249, 8.373, 3.737], [3.48, 9.087, 0.952], [2.132, 9.304, 8.665], [4.954, 10.815, 6.363], [8.757, 5.357, 2.678], [6.255, 3.199, 3.619], [4.238, 3.564, 0.952]]}}, "run_times": ["melt and quench on the learned potential PET-MAD-S 1.6 (with VASP's single points, to correct its pressure), 4 runs (96 to 104 atoms): 6,472 to 9,981 s each on 4 vCPUs (AMD EPYC).", "r²SCAN+rVV10 relaxation in VASP, 6 runs (96 to 104 atoms): 359 to 1,430 s each on 16 vCPUs (AMD EPYC, Intel Xeon).", "r²SCAN response to a field in VASP, 4 runs (96 to 104 atoms): 2,506 to 5,222 s each on 16 vCPUs (AMD EPYC).", "r²SCAN+rVV10 force constants in VASP, 4 runs (96 to 104 atoms): 618 to 1,223 s each on 16 vCPUs (AMD EPYC, Intel Xeon).", "r²SCAN+rVV10 elastic constants in VASP, 6 runs (96 to 104 atoms): 937 to 2,438 s each on 16 vCPUs (AMD EPYC, Intel Xeon).", "HSE06 levels in VASP, 4 runs (96 to 104 atoms): 256 to 657 s each on 16 vCPUs (AMD EPYC, Intel Xeon).", "r²SCAN optical spectrum in VASP, 4 runs (96 to 104 atoms): 748 to 2,890 s each on 16 vCPUs (AMD EPYC, Intel Xeon).", "r²SCAN response to a field in VASP (again, by damped steps, as the Born charges had missed their sum rule) (101 atoms): 6,075 s on 16 vCPUs (AMD EPYC).", "melt and quench on the learned potential PET-MAD-S 1.6, 2 runs (104 atoms): 6,436 to 8,698 s each on 4 vCPUs (AMD EPYC)."]}